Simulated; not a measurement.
{"title": "Selective deposition: a molecule's loss from a full layer of EtSH [ethanethiol] on bare W(110), by H₂O [water]", "notation": "A star marks what is bound to the surface. Where an atom or a bond is called the face's, it may be the layer's.", "scope": "Only a few sorts of loss were searched, and “the by-product” is whatever leaves the layer. The co-reactant has to react within the layer. Any that splits elsewhere on the metal and diffuses in is left out. No other isomer of what leaves was searched.", "series": [{"series": "Selective deposition: a molecule's loss from a layer of EtSH [ethanethiol] on each surface, by H₂O [water]", "what_changes": "the surface"}, {"series": "Selective deposition: a molecule's loss from a layer of each inhibitor on bare W(110), by H₂O [water]", "what_changes": "the inhibitor"}, {"series": "Selective deposition: a molecule's loss from a layer of EtSH [ethanethiol] on bare W(110), by each co-reactant", "what_changes": "the co-reactant"}], "method": {"slab": "The slab was cut from the bulk crystal, with 4 atomic layers. The lowest 2 are held at the bulk's places. Its pattern was then repeated in a wider cell. It carries a layer of C₂H₅S from EtSH, held by S–W bonds (EtSH → C₂H₅S* + ½ H₂), with 9 in the cell, or 6.1 per nm². Learned potentials proposed that packing, and it's full by our own criterion. For each sort of loss up to three molecules were tried, from the half that the potential finds better held (or the nearest pairs, for a disulfide), and the easiest is given. A weaker one may go sooner, and the last ones later. For this record DFT relaxed all but the 42 held atoms of the slab's 156 (W₈₄C₁₈H₄₅S₉), in a periodic cell of 12.94 by 12.94 Å at 118° (1.48 nm²) that is 27.5 Å high.", "dft": "Plane-wave PAW DFT, with a cutoff of 540 eV (around which the plane waves fade out), a 2×2 mesh of k-points shifted from Γ by 0.5 and 0.5 of a step, Gaussian smearing of 0.2 eV and a dipole correction. Each gas is one molecule in a box, at the same cutoff. Structures were converged on r²SCAN+rVV10's own forces, to 0.03 eV/Å unless a doubt says otherwise, by our optimiser, in which a learned potential only chooses the next point. Each energy is then a single point with a search for lower electronic states, magnetic ones included. The values in optB88-vdW, rev-vdW-DF2 and RPBE are such single points on r²SCAN+rVV10's structures, and not those methods' own minima or saddles. RPBE has no dispersion term, so can put a state that dispersion binds, as it does a large adsorbed molecule, far too high.", "search_for_poses": "The bound state is the lowest unreacted one that the searches for reactions met, so only places near the reacting sites were tried.", "search_for_reactions": "The sorts of reaction were chosen by rule, from the molecule's groups and the face's sites. Each was searched with the potential PET-MAD (PET-MAD-S 1.6, learned from r²SCAN without spin), with D3(BJ) added, from many docked starts at a few sites of each kind, by climbing from half-made bonds and by driving them. DFT followed the likeliest paths of the likeliest sorts, going by their tops and by how firmly their products are held. A product is its own path's, and a lower one may lie at another site. A saddle has a negative curvature in DFT, and was followed down on both sides. No barrier was searched for between the gas, the bound state and a path's own start. A lower path, or another reaction altogether, may exist.", "warnings": "The optimiser's points go through the program's interface for dynamics, which can warn of a trajectory's energy whenever the search jumps to an unrelated structure. A real change of electronic state at a given structure shows against its single point, and is then listed as a doubt.", "states": "All of these are r²SCAN+rVV10's, unless a key names another method. An atom's number is its place in the cell, and a bonded neighbour is any atom within about 1.3 times the sum of the covalent radii, which at a saddle can be a mere contact. Energies count from the surface before the step, with any arriving gas far away. An imaginary wavenumber is from DFT's curvature along a direction that the optimiser's model gave, so its size is a lower limit. Where a molecule has no bound empty level, its LUMO is a state of its box. The dipole is the whole cell's, and is positive where its positive end is on top. Lists of vibrations hold the other atoms still, and so can give a smaller imaginary one. Positions are those of the molecule and the atoms that hold it, with the vacuum along +z."}, "known_errors": ["This method's transition states missed our check against measurements: r²SCAN+rVV10 put 18 of 19, mostly of small molecules on silicon and metals, lower against the gas than experiments do, and was off by 0.38 eV on average (76% of their mean size, or 3.7 decades in a rate at 250 °C), and rev-vdW-DF2 by 0.30 eV (59%). A second check judged r²SCAN+rVV10's mean errors by pass marks that we fixed beforehand. Its measurements are mostly of small molecules, and its desorptions mostly of weakly bound ones, near 200 K. The 55 free-energy barriers to desorption from metals were 22% off, mostly too high, which passes, but is no better than guessing one value for all (rev-vdW-DF2 was 30% off, mostly too low, and misses). Without Au and Ag r²SCAN+rVV10's error is 32%, which would miss. The 31 on bare oxides and graphite were 18% off, which passes (rev-vdW-DF2 was 29% off, and misses). The 20 prefactors of desorption were 1.5 decades off, mostly too high, which only just passes, but is no better than guessing one value for all. The 16 free-energy barriers to a first reaction on metals were 26% off, mostly too low, which misses (rev-vdW-DF2 was 26% off, mostly too low, and misses). The 14 free-energy barriers to a layer's decomposition on metals were 51% off, mostly too high, which misses, and is no better than guessing one value for all (rev-vdW-DF2 was 50% off, and misses). The worst was four times too high, in a perfect layer that left its fragments no free site, and 3 more layers gave no value. The 10 chances that a precursor reacts at a collision were 4.2 decades off, too high in 8, which misses, and is no better than guessing one value for all (rev-vdW-DF2 was 4.0 decades off, too high in 8, and misses). About half of those references are our estimates from the dose that saturates a face, whereas the calculation is for its best site. The 12 chances that H₂ or CH₄ reacts at a collision with a metal were 1.6 decades off, too high in 12, which passes (rev-vdW-DF2 was 1.0 decades off, too high in 10, and passes). The 43 full layers' densities were 27% off, which misses. On metals the outcome was right for 42 of 43 molecules that react on heating, and 18 of 27 that leave whole, which misses. Another 5 of its slowest cases hadn't ended. No rate was checked for a precursor of Mo, Ru or Hf, on a native oxide, or for any precursor on a layer.", "Outside the rates, energies are electronic ones, extrapolated to no smearing, with no zero-point, thermal or entropy terms and no spin–orbit coupling. They hold for this slab and coverage, and the slab's size wasn't varied for this case.", "The layer is one small, perfect patch, and its neighbours' rearranging adds noise to every energy. A molecule beside a gap, a step or an earlier loss may go much sooner. One that has made further bonds to the face or to its neighbours, which this layer leaves out, may go much later.", "These are calculated steps on ideal slabs, and no forecast of whether or where a film grows, even where the methods agree. A rule that we built on such steps called 22 of 50 published cases of selective deposition rightly (44%), where always saying “no selectivity” gets 25."], "doubts": ["Some of these results are doubtful; see the notes after them."], "binding": {"value": {"quantity": "adsorption energy, which is negative where it binds. With its sign turned it's the barrier to desorption, if none lies in the way of adsorption", "eV": {"r²SCAN+rVV10": -0.12, "optB88-vdW": -0.13, "rev-vdW-DF2": -0.11, "RPBE": 0.01}, "agreement": "The slab's 3 methods with dispersion agree on the sign, and span 0.02 eV, or 17% of r²SCAN+rVV10's value."}, "held_by": "no bond or hydrogen bond, going by distances", "shortest_distances_Å": {"its H to the face's C": 2.45}, "states": {"the surface alone": {"bonded_neighbours_Å": {"C93": "H98 1.09, H97 1.09, H96 1.09, C94 1.51", "H96": "C93 1.09"}, "bader_charges_e": {"C93": 0.04, "H96": -0.01}, "work_function_eV": 2.93, "dipole_e_Å": 1.74}, "the free molecule": {"bonded_neighbours_Å": {"O157": "H158 0.96, H159 0.96", "H159": "O157 0.96"}, "bader_charges_e": {"O157": -1.13, "H159": 0.57}, "homo_lumo_gap_eV": {"r²SCAN+rVV10": 7.22}}, "the bound molecule": {"bonded_neighbours_Å": {"C93": "H96 1.09, H98 1.09, H97 1.10, C94 1.51", "H96": "C93 1.09", "O157": "H158 0.96, H159 0.96", "H159": "O157 0.96"}, "bader_charges_e": {"C93": 0.02, "H96": 0.0, "O157": -1.15, "H159": 0.57, "sum over the atoms from the gas": -0.01}, "work_function_eV": 2.79, "dipole_e_Å": 1.85}}, "vibrations": {"method": "r²SCAN+rVV10, harmonic, with imaginary wavenumbers written as negative", "moving_atoms": "H2O", "zero_point_energy_less_the_reactants_eV": 0.03, "wavenumbers_per_cm": [3898, 3791, 1631, 158, 117, 66, 56, 47, 17]}, "positions_Å": "C93 7.24 -0.36 17.25; C94 7.73 0.16 15.91; H96 7.51 -1.41 17.37; H97 7.70 0.21 18.06; H98 6.16 -0.27 17.33; O157 6.42 -2.32 19.83; H158 6.23 -1.98 20.70; H159 6.60 -1.54 19.30"}, "reactions": [{"sort": "the group's replacement by the co-reactant", "equation": "C₂H₅S* + H₂O → EtSH + OH*", "reacting_bonds": {"where_the_path's_search_began": "at a W atom bonded to one S and ten W, for the first molecule that was tried", "bonds_to_form": ["H158–S135"], "bonds_to_break": ["O157–H158"], "pairs_that_the_search_drew_together": ["O157–W82"], "bonds_free_to_break_or_stay": ["S135–W66", "S135–W78", "S135–W82"]}, "outcome": "One saddle was found on the path.", "values": [{"quantity": "barrier, from the bound molecule to the highest saddle", "eV": {"r²SCAN+rVV10": 0.4, "optB88-vdW": 0.51, "rev-vdW-DF2": 0.52, "RPBE": 1.44}, "agreement": "The slab's 3 methods with dispersion span 0.12 eV, or 30% of r²SCAN+rVV10's value."}, {"quantity": "energy of the highest saddle, from the reactants apart", "eV": {"r²SCAN+rVV10": 0.28, "optB88-vdW": 0.38, "rev-vdW-DF2": 0.42, "RPBE": 1.45}, "agreement": "The slab's 3 methods with dispersion agree on the sign, and span 0.14 eV, or 50% of r²SCAN+rVV10's value. RPBE, without dispersion, has the same sign as r²SCAN+rVV10."}, {"quantity": "reaction energy with all the products on the surface, from the reactants apart", "eV": {"r²SCAN+rVV10": 0.07, "optB88-vdW": 0.17, "rev-vdW-DF2": 0.23, "RPBE": 1.28}, "agreement": "The slab's 3 methods with dispersion agree on the sign, and span 0.16 eV, about a value near zero. RPBE, without dispersion, has the same sign as r²SCAN+rVV10."}, {"quantity": "reaction energy with the by-product in the gas, from the reactants apart", "eV": {"r²SCAN+rVV10": 1.47, "optB88-vdW": 1.43, "rev-vdW-DF2": 1.46, "RPBE": 0.84}, "agreement": "The slab's 3 methods with dispersion agree on the sign, and span 0.04 eV, or 3% of r²SCAN+rVV10's value. RPBE, without dispersion, has the same sign as r²SCAN+rVV10."}, {"quantity": "desorption energy of the by-product, which includes the surface's relaxation afterwards, with no barrier searched for", "eV": {"r²SCAN+rVV10": 1.4, "optB88-vdW": 1.26, "rev-vdW-DF2": 1.23, "RPBE": -0.44}, "agreement": "The slab's 3 methods with dispersion agree on the sign, and span 0.17 eV, or 12% of r²SCAN+rVV10's value. RPBE, without dispersion, has the opposite sign to r²SCAN+rVV10."}], "states": [{"state": "the path's start", "is": "a minimum", "energy_eV": 0.2, "lengths_Å": {"H158–S135": 1.86, "O157–H158": 1.03, "O157–W82": 2.27, "S135–W66": 2.45, "S135–W78": 2.51, "S135–W82": 3.22}, "other_bonds_since_the_reactants": "W77–O157 formed"}, {"state": "the saddle", "is": "a saddle", "energy_eV": 0.28, "lengths_Å": {"H158–S135": 1.56, "O157–H158": 1.26, "O157–W82": 2.21, "S135–W66": 2.45, "S135–W78": 2.48, "S135–W82": 3.22}, "angles_deg": {"O157–H158–S135": 141, "W66–S135–H158": 114, "W78–S135–H158": 95, "W82–S135–H158": 58}, "imaginary_wavenumber_per_cm": 896, "bonded_neighbours_Å": {"W66": "S135 2.45, 10 W at 2.71 to 3.17", "W78": "S135 2.48, S111 2.86, 10 W at 2.71 to 3.20", "W82": "O157 2.21, 10 W at 2.64 to 3.20", "S135": "H158 1.56, C134 1.84, W66 2.45, W78 2.48", "O157": "H159 0.97, H158 1.26, W82 2.21, W77 2.26", "H158": "O157 1.26, S135 1.56"}, "bader_charges_e": {"W66": 0.25, "W78": 0.24, "W82": 0.22, "S135": -0.55, "O157": -1.22, "H158": 0.42}, "work_function_eV": 2.87, "dipole_e_Å": 1.78, "other_bonds_since_the_reactants": "W77–O157 formed"}, {"state": "the path's end", "is": "a minimum", "energy_eV": 0.07, "lengths_Å": {"H158–S135": 1.36, "O157–H158": 1.94, "O157–W82": 2.13, "S135–W66": 2.42, "S135–W78": 2.45, "S135–W82": 3.26}, "bonded_neighbours_Å": {"W66": "S135 2.42, 10 W at 2.71 to 3.18", "W78": "S135 2.45, S111 2.86, 10 W at 2.72 to 3.19", "W82": "O157 2.13, 10 W at 2.64 to 3.19", "S135": "H158 1.36, C134 1.85, W66 2.42, W78 2.45", "O157": "H159 0.97, W82 2.13, W77 2.18", "H158": "S135 1.36"}, "bader_charges_e": {"W66": 0.23, "W78": 0.24, "W82": 0.29, "S135": -0.28, "O157": -1.22, "H158": 0.05}, "work_function_eV": 2.86, "dipole_e_Å": 1.79, "other_bonds_since_the_reactants": "W77–O157 formed"}, {"state": "the surface after the step", "is": "a minimum", "lengths_Å": {"O157–W82": 2.1}, "bonded_neighbours_Å": {"W66": "10 W at 2.64 to 3.16", "W78": "S111 2.53, 10 W at 2.66 to 3.15", "W82": "O157 2.10, 10 W at 2.64 to 3.21", "O157": "H159 0.97, W82 2.10, W77 2.18"}, "bader_charges_e": {"W66": 0.03, "W78": 0.14, "W82": 0.29, "O157": -1.21}, "work_function_eV": 3.01, "dipole_e_Å": 1.67, "other_bonds_since_the_reactants": "W77–O157 formed"}, {"state": "the leaving gas", "is": "a molecule of C₂H₆S", "lengths_Å": {"H158–S135": 1.34}, "bonded_neighbours_Å": {"S135": "H158 1.34, C134 1.82", "H158": "S135 1.34"}, "bader_charges_e": {"S135": 0.0, "H158": -0.06}, "homo_lumo_gap_eV": {"r²SCAN+rVV10": 5.4}}], "vibrations_at_its_top": {"method": "r²SCAN+rVV10, harmonic, with imaginary wavenumbers written as negative", "moving_atoms": "C2H7OS", "zero_point_energy_less_the_reactants_eV": -0.01, "wavenumbers_per_cm": [3562, 3130, 3086, 3074, 3059, 3004, 1483, 1478, 1473, 1441, 1387, 1250, 1245, 1061, 1033, 990, 971, 842, 765, 695, 639, 492, 425, 403, 291, 272, 212, 190, 169, 151, 101, 64, -901]}, "positions_Å": {"the saddle": "W66 -0.57 8.20 12.67; W77 -2.84 4.33 12.73; W78 -3.08 7.14 12.69; W82 -0.35 5.48 12.59; C133 -1.94 7.50 17.46; C134 -2.15 8.39 16.25; S135 -1.70 7.47 14.72; H136 -2.19 8.04 18.37; H137 -2.57 6.61 17.40; H138 -0.90 7.18 17.54; H139 -3.19 8.68 16.13; H140 -1.52 9.28 16.26; O157 -1.42 4.85 14.41; H158 -1.54 5.95 15.01; H159 -1.03 4.07 14.84", "the surface after the step": "W66 -0.61 8.16 12.61; W77 -2.87 4.34 12.73; W78 -3.09 7.15 12.64; W82 -0.39 5.54 12.66; O157 -1.50 4.92 14.33; H159 -1.17 4.09 14.73"}}], "rates": {"about": "Rates are by transition-state theory, from each named method's energies on r²SCAN+rVV10's structures, with a value for each temperature. The spread is the range of the methods' logarithms. rev-vdW-DF2 and optB88-vdW are close kin, so their agreement shows little. Gases are ideal, with their translation, rigid rotation, symmetry number and spin. Calculated vibrations are r²SCAN+rVV10's harmonic ones, of the whole molecule and of the surface's light atoms that it engages. A small imaginary one counts as real, and any under 50 cm⁻¹ is raised to that. Every site is taken to cover 0.2 nm², to match the calculated one, to ignore its neighbours and to trap each molecule that strikes it while it's empty. Desorption follows from that by detailed balance. “At once” marks a constant over kT/h, about 10¹³ s⁻¹, where this theory fails and no spread is given. A reaction's rate is how fast an unreacted site is converted for good, if that were its only reaction. A layer's group that leaves as a molecule counts as lost only once it's in the gas. The rate includes the wait for a molecule, so it can't exceed the collisions, and methods that all reach that limit may still differ on the barrier. Tunnelling, other conformers and a weakly bound molecule's free gliding are left out, so the spread isn't the whole error. These are single steps on an ideal face, and not rates of growth.", "celsius": [150, 250, 350, 450], "gas_pressure_Pa": 10, "log10_collisions_with_a_site_per_second": [4.8, 4.7, 4.7, 4.7], "the_whole_molecule": {"vibrations": "calculated", "entropy_of_adsorption_J_per_mol_K_at_250_C_and_1_bar": -78, "desorption": {"log10_prefactor_per_second_at_250_C": 12.6, "arrhenius_activation_energy_eV_at_250_C": {"r²SCAN+rVV10": 0.01, "optB88-vdW": 0.02}, "log10_rate_constant_per_second": {"r²SCAN+rVV10": [12.4, 12.5, 12.5, 12.5], "rev-vdW-DF2": [12.7, 12.7, 12.6, 12.6], "optB88-vdW": [12.4, 12.4, 12.4, 12.4], "spread": [0.3, 0.3, 0.2, 0.2]}}, "log10_share_of_sites_taken_if_it_did_not_react": {"r²SCAN+rVV10": [-7.7, -7.8, -7.8, -7.8], "rev-vdW-DF2": [-7.9, -7.9, -7.9, -7.9], "optB88-vdW": [-7.6, -7.7, -7.7, -7.8], "spread": [0.3, 0.2, 0.2, 0.1]}}, "reactions": [{"equation": "C₂H₅S* + H₂O → EtSH + OH*", "vibrations": "calculated", "over_its_transition_state_from_the_bound_molecule": {"log10_prefactor_per_second_at_250_C": 8.2, "arrhenius_activation_energy_eV_at_250_C": {"r²SCAN+rVV10": 0.27, "rev-vdW-DF2": 0.38, "optB88-vdW": 0.37}, "log10_rate_constant_per_second": {"r²SCAN+rVV10": [5.0, 5.6, 6.1, 6.3], "rev-vdW-DF2": [3.6, 4.5, 5.1, 5.5], "optB88-vdW": [3.7, 4.6, 5.2, 5.6], "spread": [1.4, 1.1, 1.0, 0.8]}}, "log10_reverse_rate_constant_per_second": {"r²SCAN+rVV10": [11.5, 11.8, 12.0, 12.2], "rev-vdW-DF2": [11.7, 12.0, 12.2, 12.3], "optB88-vdW": [11.5, 11.8, 12.0, 12.2], "spread": [0.2, 0.2, 0.2, 0.1]}, "desorption_of_its_by_product": {"log10_prefactor_per_second_at_250_C": 18.4, "arrhenius_activation_energy_eV_at_250_C": {"r²SCAN+rVV10": 1.29, "rev-vdW-DF2": 1.12, "optB88-vdW": 1.15}, "log10_rate_constant_per_second": {"r²SCAN+rVV10": [2.9, 5.9, 7.9, 9.3], "rev-vdW-DF2": [5.0, 7.5, 9.3, 10.5], "optB88-vdW": [4.6, 7.3, 9.0, 10.3], "spread": [2.1, 1.6, 1.4, 1.2]}}, "log10_chance_that_a_colliding_molecule_reacts_before_it_leaves": {"r²SCAN+rVV10": [-16.0, -12.8, -10.6, -9.0], "rev-vdW-DF2": [-15.8, -12.6, -10.5, -8.9], "optB88-vdW": [-15.5, -12.4, -10.3, -8.7], "spread": [0.5, 0.4, 0.3, 0.3]}, "log10_rate_per_site_per_second": {"r²SCAN+rVV10": [-11.2, -8.0, -5.9, -4.4], "rev-vdW-DF2": [-11.0, -7.9, -5.8, -4.3], "optB88-vdW": [-10.7, -7.6, -5.6, -4.1], "spread": [0.5, 0.4, 0.3, 0.3]}}]}, "notes_on_the_results": {"doubts": ["The layer is crowded, in that its weakest molecule gains 0.4 eV less than a lone one in r²SCAN+rVV10. Any one molecule's loss can relieve that, so a fast loss may only thin the layer."]}, "run_times": ["r²SCAN+rVV10 relaxation, with the learned potential PET-MAD choosing the steps, 7 runs (150 to 159 atoms): 279 to 1,691 s each on 16 vCPUs (AMD EPYC, Intel Xeon).", "r²SCAN+rVV10 single point, with a search for lower electronic states, 10 runs (150 to 159 atoms): 1,101 to 3,206 s each on 16 vCPUs (AMD EPYC, Intel Xeon).", "r²SCAN+rVV10 relaxation of a molecule in the DFT code, with the learned potential PET-MAD choosing the steps, 2 runs (3 to 9 atoms): 14 to 25 s each on 8 vCPUs (AMD EPYC).", "r²SCAN+rVV10 single point of a molecule in the DFT code, with a search for lower electronic states, 2 runs (3 to 9 atoms): 15 to 36 s each on 8 vCPUs (AMD EPYC).", "search for the step's paths with the learned potential PET-MAD and D3(BJ) (159 atoms): 4,284 s on 32 vCPUs (Intel Xeon).", "r²SCAN+rVV10 search for saddles and their ends in the DFT code, with the learned potential PET-MAD choosing the steps (159 atoms): 8,239 s on 16 vCPUs (Intel Xeon).", "anneals by molecular dynamics, and relaxations with a learned potential, and not DFT (150 atoms): 64 s on one shared H100.", "rev-vdW-DF2 single point of a molecule in the DFT code, with a search for lower electronic states, 2 runs (3 to 9 atoms): 9 to 42 s each on 8 vCPUs (AMD EPYC, Intel Xeon).", "optB88-vdW single point of a molecule in the DFT code, with a search for lower electronic states, 2 runs (3 to 9 atoms): 16 to 44 s each on 8 vCPUs (AMD EPYC, Intel Xeon).", "RPBE single point of a molecule in the DFT code, with a search for lower electronic states, 2 runs (3 to 9 atoms): 6 to 24 s each on 8 vCPUs (AMD EPYC, Intel Xeon).", "rev-vdW-DF2 single point, with a search for lower electronic states (156 atoms): 2,172 s on 16 vCPUs (Intel Xeon).", "optB88-vdW single point, with a search for lower electronic states (156 atoms): 1,001 s on 16 vCPUs (Intel Xeon).", "RPBE single point, with a search for lower electronic states (156 atoms): 1,236 s on 16 vCPUs (Intel Xeon).", "rev-vdW-DF2 single points on 4 structures in the DFT code, with a search for lower electronic states (159 atoms): 6,591 s on 16 vCPUs (Intel Xeon).", "optB88-vdW single points on 4 structures in the DFT code, with a search for lower electronic states (159 atoms): 6,594 s on 16 vCPUs (Intel Xeon).", "RPBE single points on 4 structures in the DFT code, with a search for lower electronic states (159 atoms): 6,071 s on 16 vCPUs (Intel Xeon).", "r²SCAN+rVV10 force constants by finite differences in the DFT code, 5 runs (150 to 159 atoms): 1,607 to 7,009 s each on 16 vCPUs (AMD EPYC, Intel Xeon).", "r²SCAN+rVV10 force constants by finite differences in the DFT code, 2 runs (3 to 9 atoms): 57 to 184 s each on 8 vCPUs (AMD EPYC)."]}